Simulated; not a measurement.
{"formula": "Rb2LiNpCl6", "space_group": "C2/m", "property": "Mössbauer parameters", "of": {"nucleus": "237Np"}, "method": {"name": "r²SCAN", "program": "dft", "known_error": "In our tests its isomer shifts missed 6 measured ones by 6 mm/s on average, of a range of 92."}, "notes": ["The parameters are for atoms at rest. They are calculated with harder PAW data than usual. Velocities are for the γ ray of 59.54 keV. They are calculated without the U, on the structure and in the magnetic order that r²SCAN+U gave. The coupling is eQVzz, for the ground level's tabulated quadrupole moment Q of +3886 mb (Stone, IAEA, INDC(NDS)-0833, 2021).", "The isomer shift is against NpAl₂, from the density at the nucleus by a straight line that is fitted to the measured shifts of 6 sites. So few sites, of which only one is in a metal, make the known error itself unsure. The one of Np(VI) was missed by 16 mm/s when it was left out of the fit. We haven't compared this nucleus's calculated couplings with measured ones.", "Spin–orbit coupling is left out, which can move the gradients at and beside Np. In our tests it moved some heavy elements' by next to nothing, and Bi's in Bi₂Se₃ by over half.", "The gradients are those of the magnetic state, whose order, uneven filling of the orbitals or slight distortion can give a site a gradient or an asymmetry that the structure's symmetry forbids.", "The remaining notes are on the crystal's structure and ground state.", "The ground state's moments on neptunium are the spins alone, without the orbital moments that spin–orbit coupling brings. The real moments on neptunium, and their order, may be quite different, or they may vanish.", "With spin–orbit coupling a gap in r²SCAN+U is usually too narrow, so it needn't be nearer the real one than the gap without.", "r²SCAN+U can choose the wrong magnetic order, or give one to a crystal that really has none."], "caution": "The crystal's structure or ground state is in some doubt; see the notes after the results.", "structure": {"cell": {"a": 12.847, "b": 7.451, "c": 7.492, "beta": 125.65}, "sites": [["Rb", "4i", 0.2505, 0, 0.7574], ["Li", "2a", 0, 0, 0], ["Np", "2d", 0, 0.5, 0.5], ["Cl", "4i", 0.2418, 0, 0.3064], ["Cl", "8j", 0.0343, 0.2421, 0.7897]], "relaxed_in": "r²SCAN+U (U = 1 eV on Np)", "starting_structure": "a calculated one from the Alexandria database"}, "values": {"sites": {"Np": {"isomer_shift_mm_per_s": 29, "quadrupole_coupling_mm_per_s": null}}}, "ground_state": {"method": "r²SCAN+U", "program": "dft", "energy_above_hull_meV_per_atom": 37, "magnetic_order": "ferromagnetic", "kind_of_order_is_decided_in_this_method": false}, "notes_on_the_results": {"notes": ["At Np the calculation gives a quadrupole coupling eQVzz of +3.94 mm/s, from Vzz = +2.01 at 48° to its shortest bond (to Cl) and η = 0.76, with Vzz in 10²¹ V/m².", "No quadrupole coupling is given as a value, since the f shell may be partly filled, and this calculation can't be relied on for which of its orbitals are filled.", "No hyperfine field is given, since at Np it usually comes mostly from the 5f electrons' orbital moment, which needs spin–orbit coupling.", "The remaining notes are on the crystal's structure and ground state.", "The crystal's relaxation moved far from the starting structure.", "The crystal's relaxation began in space group Fm-3m with 10 atoms in the primitive cell, and didn't keep that symmetry.", "The magnetic order is undecided, since the lowest states are too close to rank with confidence. The spins lie 7.4 Å or more apart and hardly couple, so they would be paramagnetic at all but the lowest temperatures.", "The electrons with a U may settle in several states, and this is the lowest that a search found in this cell. An order of f orbitals can distort a crystal far more here than it really does."]}, "run_times": {"this_property": ["r²SCAN single point (10 atoms, 3×3×3 k-mesh, spin-polarised): 23 s on 4 vCPUs (Intel Xeon).", "r²SCAN single point (10 atoms, 5×5×5 k-mesh, spin-polarised): 29 s on 16 vCPUs (Intel Xeon).", "r²SCAN single point with electric field gradients (10 atoms, 5×5×5 k-mesh, spin-polarised, 800 eV cutoff): 62 s on 16 vCPUs (Intel Xeon).", "Together these used 26 vCPU-minutes."]}}